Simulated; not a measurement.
{"material": "amorphous SiO₂/largely crystalline HfO₂ with an oxide layer of 75% Tb and 25% P", "family": "dipole layers between amorphous silica and largely crystalline hafnia", "design": {"dopant": "Tb", "codopant": "P", "share": 25}, "added_cations_1e14_per_cm2": {"P": 1.81, "Tb": 5.44}, "method": "Learned potentials made this structure. NEP89 quenched the two films, and PET-MAD relaxed them, and then, with every mass set to 25 u, melted the middle of the stack at 5000 K, held it at 3200 K for 4.5 ps, cooled it to 1400 K in 9 ps and then to 100 K, and relaxed it. r²SCAN in our DFT code at 500 eV (PAW, Γ point, dipole correction) then relaxed it for up to 12 steps, towards 0.12 eV/Å. Atoms tagged 0 stayed where the potentials put them, and those tagged 2 moved as one body. The undoped stacks' and crystalline oxides' values were calculated beforehand in our DFT code, with the same PAW files. A threshold shift is the vacuum step of a blank, which is the same stack with a layer of HfO₂, less this stack's. The learned potential is poor for open 4f shells, so it melted Y in place of Tb, and only the DFT relaxation tells the two apart. There Tb is trivalent, with its 4f electrons held in the core, so their levels are left out of the gap. In trials with P alone, no chain of bonds joined the silica to the hafnia in 3 of 16 cells. The shift of such a cell is that of two separate faces with the oxide between them, and not of a bonded gate stack.", "check_against_measurements": "This method missed its check: for six elements, differences between mean shifts were 0.32 V off, where 0.25 was allowed and predicting no change gives 0.44. That supports a large change's direction, and not its size. The other quantities are unchecked. No measured shift was compared for P. No measured shift was compared for Tb.", "limits": "There is no silicon channel, gate metal or fixed charge, and the layer was put at the interface by hand. The potentials have no explicit long-range electrostatics. PET-MAD's energies favour large dipoles more than r²SCAN's do, so it probably exaggerates differences between layers. The slab's free faces can set its gap. The melt's height is fixed by an assumed volume for each oxide, which the added thickness mostly repeats.", "note": "This is one small glass. Its step scatters from glass to glass by 0.6 to 1.2 V, depending on the layer, so only the mean of many is a prediction. A state's shares are as our DFT code divides it among the atoms, and another division would give other shares.", "caution": "Some of these results are doubtful; see the notes after them.", "zero_of_the_shifts": "The blank only adds HfO₂ to HfO₂, which should shift nothing, yet its vacuum step lies 0.26 ± 0.05 V from that of the stack with no layer, for an unknown cause. So the zero of these shifts is unsure by about that much, and those from the blank were mostly more negative than the measured ones.", "threshold_shift_of_all_cells_V": {"mean": -0.314, "standard_error": 0.079, "cells": 126, "mean_from_the_stack_with_no_layer": -0.048}, "r2SCAN": {"vacuum_step_hafnia_less_silica_eV": -1.056, "slab_gap_eV": 3.784, "highest_filled_state_shares": {"Si": 0.0, "O": 0.95, "Hf": 0.05, "Tb": 0.0, "P": 0.0}, "lowest_empty_state_shares": {"Si": 0.0, "O": 0.4, "Hf": 0.57, "Tb": 0.02, "P": 0.0}, "threshold_shift_V": -0.418, "largest_force_left_eV_per_angstrom": 1.745, "dopants": {"P": {"effective_coordination_number": 3.9, "oxygen_bond_angstrom": 1.554, "share_of_its_oxygens_on_Si": 0.12, "share_of_its_oxygens_on_Hf": 0.5}, "Tb": {"effective_coordination_number": 5.16, "oxygen_bond_angstrom": 2.261, "share_of_its_oxygens_on_Si": 0.37, "share_of_its_oxygens_on_Hf": 0.52}}, "Si_O_Si_bridges": 42, "oxygens_on_one_Si": 12, "O_O_bonds": 0}, "structure_from_the_learned_potentials": {"cell_angstrom": [10.5, 10.5, 30.0], "elements": "Si Si O O O O O Si O O Si O O O Si O O O Si O O Si Si O O O O Si O O O O Si O Si O Si O Si O O O O O Si O Si Si Si O O Si Si O O O O O O Si O O O O O Si O Si Si O Si O O O O Hf O Hf Hf Hf O O O O O O Hf Hf Hf O O O Hf Hf Hf O O O O O Hf O O O O Hf Hf O O Hf O Hf O O O Hf Hf O O O Hf Hf O O Hf O Hf Hf O Hf O Hf O O O O O O O O O O O O Tb O O O O O Tb Tb Tb O O Tb O O O P O O O P Tb O", "tags": "0001110101000000110010010001101100011110110111111000000001011011000101102221221221121121121221121121222211112222121212121211112221221111111122221111111111111111111111", "positions_angstrom": [[7.484, 8.54, 6.423], [7.099, 0.85, 6.412], [1.597, 6.34, 6.081], [6.376, 1.724, 12.046], [4.788, 6.312, 11.704], [8.67, 0.445, 11.91], [4.735, 9.194, 9.09], [2.158, 10.198, 11.38], [6.748, 2.186, 5.545], [0.533, 3.269, 11.282], [2.865, 2.581, 6.548], [6.34, 3.605, 7.656], [8.898, 7.745, 6.47], [1.711, 3.65, 6.111], [1.023, 4.974, 6.722], [5.766, 0.5, 7.311], [2.372, 4.578, 12.886], [6.306, 4.58, 12.765], [5.43, 6.338, 6.186], [4.28, 2.982, 5.908], [8.442, 2.864, 10.932], [6.027, 9.98, 8.562], [9.657, 0.68, 8.242], [9.647, 4.678, 9.631], [5.428, 6.012, 7.802], [2.886, 7.628, 8.038], [1.308, 4.886, 8.324], [1.786, 4.333, 11.437], [1.246, 5.769, 10.755], [9.919, 5.189, 6.53], [6.679, 0.2, 9.854], [8.518, 6.667, 13.873], [6.574, 5.019, 8.438], [10.076, 2.051, 9.036], [5.82, 3.424, 6.115], [2.399, 1.078, 10.543], [7.96, 1.863, 12.077], [2.596, 9.865, 12.905], [0.78, 5.895, 17.584], [6.456, 7.503, 5.757], [4.768, 1.859, 9.997], [7.488, 6.511, 11.422], [7.07, 8.876, 7.971], [4.601, 7.973, 16.933], [6.19, 5.537, 11.431], [6.287, 4.782, 9.998], [7.976, 7.56, 12.544], [5.601, 0.835, 10.932], [9.519, 9.864, 11.072], [3.097, 2.569, 8.147], [2.08, 8.963, 5.951], [1.762, 10.338, 6.782], [2.645, 7.499, 6.433], [8.332, 1.097, 7.431], [2.472, 10.2, 8.226], [7.482, 9.965, 5.611], [10.321, 6.966, 8.481], [2.572, 8.868, 10.475], [4.007, 6.961, 5.744], [0.397, 5.694, 9.379], [4.791, 10.185, 11.628], [2.395, 1.121, 6.027], [9.489, 10.062, 9.454], [2.945, 3.675, 10.493], [0.201, 0.15, 7.111], [9.241, 6.435, 7.36], [7.943, 5.784, 8.051], [9.835, 3.176, 10.191], [3.154, 8.936, 8.959], [0.221, 8.393, 14.782], [3.239, 2.274, 9.754], [5.884, 4.93, 5.459], [5.539, 4.281, 22.525], [5.541, 7.781, 22.518], [8.066, 0.788, 22.719], [8.883, 8.858, 18.448], [8.064, 7.786, 22.716], [4.282, 0.781, 24.102], [5.087, 9.996, 17.266], [9.532, 4.284, 24.114], [2.812, 7.778, 22.709], [1.265, 6.17, 20.79], [8.917, 4.558, 19.662], [0.292, 0.794, 22.521], [6.216, 1.247, 17.904], [4.652, 6.91, 14.394], [4.284, 4.279, 24.108], [4.065, 6.47, 18.058], [9.654, 7.08, 15.577], [5.572, 2.533, 24.482], [5.992, 6.557, 18.519], [0.288, 4.281, 22.531], [9.532, 7.784, 24.103], [5.284, 2.99, 17.236], [5.638, 4.108, 20.381], [3.133, 2.527, 24.537], [1.597, 0.346, 16.178], [0.677, 5.748, 16.003], [0.324, 9.536, 24.465], [5.635, 3.765, 15.442], [1.701, 9.532, 22.998], [0.29, 7.78, 22.52], [2.816, 0.784, 22.712], [3.134, 9.529, 24.523], [4.476, 2.571, 19.371], [6.953, 0.732, 19.748], [1.877, 7.948, 19.973], [6.498, 9.333, 18.584], [8.383, 6.039, 24.536], [9.536, 0.785, 24.105], [5.543, 0.791, 22.523], [1.697, 2.531, 23.011], [0.992, 4.562, 18.528], [5.572, 9.532, 24.47], [8.976, 3.031, 15.756], [6.948, 6.034, 23.007], [0.134, 4.54, 20.476], [8.064, 4.284, 22.728], [1.786, 1.629, 18.352], [3.134, 6.034, 24.533], [6.052, 7.805, 20.237], [6.951, 9.536, 23.006], [6.835, 2.47, 20.819], [8.446, 8.434, 16.571], [7.859, 5.712, 18.382], [5.727, 9.861, 15.505], [4.281, 7.779, 24.097], [1.696, 6.028, 23.01], [8.385, 9.535, 24.534], [2.785, 3.495, 19.095], [0.323, 6.036, 24.482], [6.948, 2.535, 23.013], [3.824, 4.991, 19.953], [6.747, 9.598, 20.941], [3.949, 7.75, 19.729], [1.314, 2.843, 20.604], [6.554, 5.9, 20.89], [1.996, 6.883, 18.11], [8.079, 7.471, 19.551], [0.308, 8.994, 19.07], [8.385, 2.534, 24.541], [5.572, 6.033, 24.474], [0.324, 2.531, 24.484], [2.813, 4.28, 22.725], [7.57, 4.373, 14.64], [7.8, 5.803, 16.333], [0.523, 10.144, 11.629], [3.103, 10.028, 18.042], [6.719, 8.36, 13.169], [8.359, 2.483, 13.542], [6.368, 7.848, 15.389], [0.772, 10.339, 14.205], [0.519, 0.589, 20.112], [3.789, 1.481, 16.777], [0.305, 2.104, 14.151], [4.483, 8.342, 12.617], [1.896, 9.671, 20.915], [9.845, 6.638, 17.903], [9.075, 8.442, 11.717], [9.418, 1.979, 14.736], [8.85, 0.315, 19.342], [9.163, 0.523, 15.037], [6.497, 4.076, 18.453], [2.503, 0.735, 17.293], [4.291, 4.959, 13.708], [3.695, 4.409, 17.433]]}, "structure_after_r2SCAN": {"cell_angstrom": [10.5, 10.5, 30.0], "elements": "Si Si O O O O O Si O O Si O O O Si O O O Si O O Si Si O O O O Si O O O O Si O Si O Si O Si O O O O O Si O Si Si Si O O Si Si O O O O O O Si O O O O O Si O Si Si O Si O O O O Hf O Hf Hf Hf O O O O O O Hf Hf Hf O O O Hf Hf Hf O O O O O Hf O O O O Hf Hf O O Hf O Hf O O O Hf Hf O O O Hf Hf O O Hf O Hf Hf O Hf O Hf O O O O O O O O O O O O Tb O O O O O Tb Tb Tb O O Tb O O O P O O O P Tb O", "tags": "0001110101000000110010010001101100011110110111111000000001011011000101102221221221121121121221121121222211112222121212121211112221221111111122221111111111111111111111", "positions_angstrom": [[7.484, 8.54, 6.423], [7.099, 0.85, 6.412], [1.597, 6.34, 6.081], [6.452, 1.63, 12.076], [4.756, 6.419, 11.539], [8.86, 0.461, 12.063], [4.735, 9.194, 9.09], [2.429, 10.371, 11.334], [6.748, 2.186, 5.545], [0.645, 3.306, 11.238], [2.865, 2.581, 6.548], [6.34, 3.605, 7.656], [8.898, 7.745, 6.47], [1.711, 3.65, 6.111], [1.023, 4.974, 6.722], [5.766, 0.5, 7.311], [2.376, 4.678, 12.868], [6.399, 4.838, 12.625], [5.43, 6.338, 6.186], [4.28, 2.982, 5.908], [8.597, 2.86, 11.2], [6.027, 9.98, 8.562], [9.657, 0.68, 8.242], [9.642, 4.648, 9.661], [5.428, 6.012, 7.802], [2.886, 7.628, 8.038], [1.308, 4.886, 8.324], [1.83, 4.437, 11.405], [1.222, 5.841, 10.736], [9.919, 5.189, 6.53], [6.629, 0.228, 9.862], [8.603, 6.77, 13.48], [6.574, 5.019, 8.438], [10.076, 2.051, 9.036], [5.82, 3.424, 6.115], [2.494, 1.26, 10.483], [8.02, 1.813, 12.283], [2.681, 9.989, 12.908], [0.911, 6.698, 17.063], [6.456, 7.503, 5.757], [4.893, 2.143, 9.99], [7.4, 6.794, 11.103], [7.07, 8.876, 7.971], [4.425, 8.957, 16.486], [6.202, 5.708, 11.282], [6.296, 4.777, 9.98], [7.997, 7.73, 12.277], [5.593, 0.995, 10.873], [9.699, 9.966, 11.082], [3.097, 2.569, 8.147], [2.08, 8.963, 5.951], [1.762, 10.338, 6.782], [2.645, 7.499, 6.433], [8.332, 1.097, 7.431], [2.472, 10.2, 8.226], [7.482, 9.965, 5.611], [10.321, 6.966, 8.481], [2.643, 8.918, 10.498], [4.007, 6.961, 5.744], [0.374, 5.685, 9.372], [4.519, 10.474, 11.437], [2.395, 1.121, 6.027], [9.498, 10.118, 9.473], [3.015, 3.864, 10.443], [0.201, 0.15, 7.111], [9.241, 6.435, 7.36], [7.943, 5.784, 8.051], [9.879, 3.151, 10.242], [3.154, 8.936, 8.959], [-0.151, 8.929, 14.192], [3.328, 2.454, 9.736], [5.884, 4.93, 5.459], [5.491, 5.39, 22.03], [5.493, 8.89, 22.023], [8.018, 1.896, 22.224], [8.833, 10.05, 17.738], [8.015, 8.894, 22.221], [4.234, 1.89, 23.607], [5.133, 10.896, 16.713], [9.484, 5.392, 23.619], [2.764, 8.887, 22.214], [1.267, 7.352, 20.206], [8.944, 5.584, 19.289], [0.244, 1.903, 22.026], [6.268, 2.173, 17.46], [4.592, 7.246, 14.244], [4.236, 5.388, 23.613], [4.085, 7.338, 17.609], [9.565, 7.543, 15.16], [5.524, 3.642, 23.987], [6.071, 7.599, 17.803], [0.24, 5.39, 22.036], [9.484, 8.893, 23.608], [5.333, 3.871, 16.958], [5.653, 5.162, 19.938], [3.085, 3.636, 24.042], [1.772, 0.897, 15.892], [0.789, 6.447, 15.496], [0.276, 10.645, 23.97], [5.681, 4.295, 15.108], [1.652, 10.641, 22.503], [0.242, 8.889, 22.025], [2.768, 1.893, 22.217], [3.085, 10.638, 24.028], [4.532, 3.485, 19.044], [6.881, 1.809, 19.352], [1.9, 9.122, 19.264], [6.528, 10.299, 18.034], [8.334, 7.148, 24.041], [9.488, 1.894, 23.61], [5.495, 1.9, 22.028], [1.648, 3.64, 22.516], [1.093, 5.434, 18.083], [5.524, 10.641, 23.975], [9.172, 3.629, 15.681], [6.9, 7.142, 22.512], [0.201, 5.671, 19.986], [8.016, 5.393, 22.233], [1.774, 2.507, 17.924], [3.086, 7.143, 24.038], [6.111, 8.861, 19.632], [6.903, 10.645, 22.511], [6.876, 3.563, 20.375], [8.345, 8.914, 16.162], [7.957, 6.737, 17.972], [5.876, 10.544, 15.05], [4.233, 8.887, 23.602], [1.648, 7.137, 22.515], [8.337, 10.644, 24.039], [2.804, 4.356, 18.695], [0.275, 7.145, 23.987], [6.9, 3.644, 22.518], [3.833, 5.954, 19.426], [6.638, 10.646, 20.438], [4.012, 8.651, 19.221], [1.332, 3.89, 20.188], [6.578, 6.974, 20.309], [2.045, 7.792, 17.518], [8.175, 8.6, 18.954], [0.272, 10.083, 18.363], [8.336, 3.643, 24.046], [5.524, 7.142, 23.979], [0.276, 3.64, 23.99], [2.765, 5.389, 22.23], [7.695, 4.724, 14.415], [7.842, 6.358, 15.943], [0.716, 10.351, 11.51], [3.152, 10.893, 17.939], [6.746, 8.547, 12.916], [8.098, 2.317, 13.865], [6.266, 8.411, 15.225], [0.877, 10.694, 13.994], [0.374, 1.658, 19.652], [3.819, 2.235, 16.474], [0.038, 2.214, 14.01], [4.492, 8.463, 12.384], [1.756, 10.701, 20.412], [9.948, 7.329, 17.388], [9.217, 8.524, 11.569], [9.348, 2.26, 14.972], [8.753, 1.385, 18.933], [9.297, 1.026, 15.919], [6.496, 5.097, 18.056], [2.543, 1.492, 17.029], [4.323, 5.228, 13.575], [3.697, 5.224, 16.984]]}, "notes_on_the_results": {"known_limit": "Where our DFT code holds a lanthanide's 4f shell in the core, it uses pslibrary's PAW files with an added f projector. That projector was set by agreement with VASP, so a repeat in VASP isn't wholly independent. "}, "run_times": ["melt and quench of 2 cells with the learned potential PET-MAD, 64 runs (166 atoms): 2,420 to 5,360 s each on 4 vCPUs (AMD EPYC, Intel Xeon).", "r²SCAN relaxation in our DFT code, 128 runs (166 atoms): 146 to 1,028 s each on 16 vCPUs (AMD EPYC, Intel Xeon).", "HSE06 single point in our DFT code, 4 runs (166 atoms): 544 to 955 s each on 16 vCPUs (AMD EPYC, Intel Xeon)."]}